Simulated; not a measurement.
{"series": "on amorphous SiO₂ with 4.1 OH per nm²: first MCl₄ binds at O–H and loses Cl as HCl; and in this step the grafted group loses Cl as HCl to another O–H", "what_changes": "the central atom M", "about": "These values are gathered from the members' own records, and the series may have further members that aren't given here. A pair of members is compared in the methods that have both. The methods disagree on it if two put it in opposite orders, each by more than any stated margin, and it's otherwise too close to tell if one is within that margin. Signs are counted likewise. A percentage is null where the mean size is within the margin. Agreement between methods doesn't show that they're right.", "quantities": [{"quantity": "the barrier from the lowest earlier minimum on the surface to the saddle, in eV", "methods_and_checks": [{"for": ["Ge", "Si", "Sn", "V", "Zr"], "about": "Plane-wave PAW DFT on slabs in the DFT code, with no zero-point terms. A learned potential proposed the structures, r²SCAN+rVV10 converged them, and any other method is a single point on those. This sort of step missed our check against measurements. Against 4 measured apparent activation energies, of silanes with silica's OH and of water with Al–CH₃, with zero-point terms added, r²SCAN+rVV10 was off by 0.27 eV on average (31% of their mean size), and too low in 2. On the same structures the error was 0.26 eV (30%) in HSE06-D3(BJ), 0.28 eV (33%) in rev-vdW-DF2, 0.48 eV (56%) in RPBE. Of 5 differences over 0.3 eV between those cases, r²SCAN+rVV10 had the right sign in 3, and was off by 0.45 eV (55%) on average. One reference was measured in supercritical CO₂, and one is our slope through two measured rates. No barrier of a metal precursor, or on a nitride, was checked. As a rough test of energies, one molecule's ligand exchanges in r²SCAN+rVV10 released this share of a whole cycle's measured heat, which includes the film's condensation: 72% for Al₂O₃. RPBE has no dispersion term, so can put a state that dispersion binds, as it does a large adsorbed molecule, far too high. The methods' agreement is therefore also counted without it. A value “on a cluster” is a hybrid's on the slab, corrected to the named method on a cluster that is cut from it, and so isn't independent of that hybrid's."}, {"for": ["Hf"], "about": "Plane-wave PAW DFT on slabs in the DFT code, with no zero-point terms. A learned potential proposed the structures, r²SCAN+rVV10 converged them, and any other method is a single point on those. This sort of step missed our check against measurements. Against 4 measured apparent activation energies, of silanes with silica's OH and of water with Al–CH₃, with zero-point terms added, r²SCAN+rVV10 was off by 0.27 eV on average (31% of their mean size), and too low in 2. On the same structures the error was 0.26 eV (30%) in HSE06-D3(BJ), 0.28 eV (33%) in rev-vdW-DF2, 0.48 eV (56%) in RPBE. Of 5 differences over 0.3 eV between those cases, r²SCAN+rVV10 had the right sign in 3, and was off by 0.45 eV (55%) on average. One reference was measured in supercritical CO₂, and one is our slope through two measured rates. No barrier of a metal precursor, or on a nitride, was checked. As a rough test of energies, one molecule's ligand exchanges in r²SCAN+rVV10 released this share of a whole cycle's measured heat, which includes the film's condensation: 72% for Al₂O₃. RPBE has no dispersion term, so can put a state that dispersion binds, as it does a large adsorbed molecule, far too high. The methods' agreement is therefore also counted without it."}], "members": [{"member": "Ge", "note": "Its own record lists a doubt. Its first exchange was kept to paired silanols, and so may be at another site than that exchange's own record has. It lies at whichever site of one amorphous patch its own search chose, so a difference from another member can be that of their sites.", "r²SCAN+rVV10": 1.23, "CCSD(T) on a cluster": 1.45, "HSE06-D3(BJ)": 1.33, "rev-vdW-DF2": 1.2, "RPBE": 0.99, "ωB97M-V": 1.41}, {"member": "Hf", "note": "Its own record lists a doubt. Its first exchange was kept to paired silanols, and so may be at another site than that exchange's own record has. Its path starts with a bond already parted, so its barrier may be only a later part's. It lies at whichever site of one amorphous patch its own search chose, so a difference from another member can be that of their sites.", "r²SCAN+rVV10": 0.6, "HSE06-D3(BJ)": 0.53, "rev-vdW-DF2": 0.47, "RPBE": 0.24, "ωB97M-V": 0.57}, {"member": "Si", "note": "Its first exchange was kept to paired silanols, and so may be at another site than that exchange's own record has. It lies at whichever site of one amorphous patch its own search chose, so a difference from another member can be that of their sites.", "r²SCAN+rVV10": 1.13, "CCSD(T) on a cluster": 1.32, "HSE06-D3(BJ)": 1.23, "rev-vdW-DF2": 1.08, "RPBE": 1.38, "ωB97M-V": 1.26}, {"member": "Sn", "note": "Its first exchange was kept to paired silanols, and so may be at another site than that exchange's own record has. It lies at whichever site of one amorphous patch its own search chose, so a difference from another member can be that of their sites.", "r²SCAN+rVV10": 0.91, "CCSD(T) on a cluster": 1.01, "HSE06-D3(BJ)": 0.89, "rev-vdW-DF2": 0.83, "RPBE": 0.93, "ωB97M-V": 1.04}, {"member": "V", "note": "Its first exchange was kept to paired silanols, and so may be at another site than that exchange's own record has. It lies at whichever site of one amorphous patch its own search chose, so a difference from another member can be that of their sites.", "r²SCAN+rVV10": 0.87, "CCSD(T) on a cluster": 0.94, "HSE06-D3(BJ)": 0.87, "rev-vdW-DF2": 0.8, "RPBE": 0.81, "ωB97M-V on a cluster": 0.97}, {"member": "Zr", "note": "Its own record lists a doubt. Its first exchange was kept to paired silanols, and so may be at another site than that exchange's own record has. Its path starts with a bond already parted, so its barrier may be only a later part's. It lies at whichever site of one amorphous patch its own search chose, so a difference from another member can be that of their sites. Its saddle is very loose, or another motion's.", "r²SCAN+rVV10": 0.54, "CCSD(T) on a cluster": 0.57, "HSE06-D3(BJ)": 0.51, "rev-vdW-DF2": 0.45, "RPBE": 0.32, "ωB97M-V": 0.57}], "agreement": {"margin": 0.03, "all methods but CCSD(T) on a cluster and RPBE and ωB97M-V on a cluster": {"on_each_member's_sign": {"agree": 6, "disagree": 0}, "on_each_pair's_order": {"agree": 13, "disagree": 0, "too_close_to_tell": 2}}, "all methods": {"on_each_member's_sign": {"agree": 6, "disagree": 0}, "on_each_pair's_order": {"agree": 12, "disagree": 2, "too_close_to_tell": 1}}, "HSE06-D3(BJ) against r²SCAN+rVV10": {"on_each_member's_sign": {"agree": 6, "disagree": 0}, "on_each_pair's_order": {"agree": 13, "disagree": 0, "too_close_to_tell": 2}, "mean_difference": 0.0133, "mean_absolute_difference_as_percent_of_the_mean_size": 6.1, "mean_absolute_difference_in_changes_between_members_as_percent_of_their_mean_size": 24.8}, "rev-vdW-DF2 against r²SCAN+rVV10": {"on_each_member's_sign": {"agree": 6, "disagree": 0}, "on_each_pair's_order": {"agree": 13, "disagree": 0, "too_close_to_tell": 2}, "mean_difference": -0.075, "mean_absolute_difference_as_percent_of_the_mean_size": 8.5, "mean_absolute_difference_in_changes_between_members_as_percent_of_their_mean_size": 12.4}, "ωB97M-V against r²SCAN+rVV10": {"on_each_member's_sign": {"agree": 5, "disagree": 0}, "on_each_pair's_order": {"agree": 9, "disagree": 0, "too_close_to_tell": 1}, "mean_difference": 0.088, "mean_absolute_difference_as_percent_of_the_mean_size": 11.3, "mean_absolute_difference_in_changes_between_members_as_percent_of_their_mean_size": 27.2}, "RPBE against r²SCAN+rVV10": {"on_each_member's_sign": {"agree": 6, "disagree": 0}, "on_each_pair's_order": {"agree": 13, "disagree": 2}, "mean_difference": -0.102, "mean_absolute_difference_as_percent_of_the_mean_size": 21.8, "mean_absolute_difference_in_changes_between_members_as_percent_of_their_mean_size": 78.5}, "CCSD(T) on a cluster against r²SCAN+rVV10": {"on_each_member's_sign": {"agree": 5, "disagree": 0}, "on_each_pair's_order": {"agree": 10, "disagree": 0}, "mean_difference": 0.122, "mean_absolute_difference_as_percent_of_the_mean_size": 13.0, "mean_absolute_difference_in_changes_between_members_as_percent_of_their_mean_size": 30.5}}}, {"quantity": "the largest rise on the whole way from the reactants to the products, any desorption included, in eV", "methods_and_checks": [{"for": ["Ge", "Si", "Sn", "V", "Zr"], "about": "Plane-wave PAW DFT on slabs in the DFT code, with no zero-point terms. A learned potential proposed the structures, r²SCAN+rVV10 converged them, and any other method is a single point on those. This sort of step missed our check against measurements. Against 4 measured apparent activation energies, of silanes with silica's OH and of water with Al–CH₃, with zero-point terms added, r²SCAN+rVV10 was off by 0.27 eV on average (31% of their mean size), and too low in 2. On the same structures the error was 0.26 eV (30%) in HSE06-D3(BJ), 0.28 eV (33%) in rev-vdW-DF2, 0.48 eV (56%) in RPBE. Of 5 differences over 0.3 eV between those cases, r²SCAN+rVV10 had the right sign in 3, and was off by 0.45 eV (55%) on average. One reference was measured in supercritical CO₂, and one is our slope through two measured rates. No barrier of a metal precursor, or on a nitride, was checked. As a rough test of energies, one molecule's ligand exchanges in r²SCAN+rVV10 released this share of a whole cycle's measured heat, which includes the film's condensation: 72% for Al₂O₃. RPBE has no dispersion term, so can put a state that dispersion binds, as it does a large adsorbed molecule, far too high. The methods' agreement is therefore also counted without it. A value “on a cluster” is a hybrid's on the slab, corrected to the named method on a cluster that is cut from it, and so isn't independent of that hybrid's."}, {"for": ["Hf"], "about": "Plane-wave PAW DFT on slabs in the DFT code, with no zero-point terms. A learned potential proposed the structures, r²SCAN+rVV10 converged them, and any other method is a single point on those. This sort of step missed our check against measurements. Against 4 measured apparent activation energies, of silanes with silica's OH and of water with Al–CH₃, with zero-point terms added, r²SCAN+rVV10 was off by 0.27 eV on average (31% of their mean size), and too low in 2. On the same structures the error was 0.26 eV (30%) in HSE06-D3(BJ), 0.28 eV (33%) in rev-vdW-DF2, 0.48 eV (56%) in RPBE. Of 5 differences over 0.3 eV between those cases, r²SCAN+rVV10 had the right sign in 3, and was off by 0.45 eV (55%) on average. One reference was measured in supercritical CO₂, and one is our slope through two measured rates. No barrier of a metal precursor, or on a nitride, was checked. As a rough test of energies, one molecule's ligand exchanges in r²SCAN+rVV10 released this share of a whole cycle's measured heat, which includes the film's condensation: 72% for Al₂O₃. RPBE has no dispersion term, so can put a state that dispersion binds, as it does a large adsorbed molecule, far too high. The methods' agreement is therefore also counted without it."}], "members": [{"member": "Ge", "note": "Its own record lists a doubt. Its first exchange was kept to paired silanols, and so may be at another site than that exchange's own record has. It lies at whichever site of one amorphous patch its own search chose, so a difference from another member can be that of their sites.", "r²SCAN+rVV10": 1.23, "CCSD(T) on a cluster": 1.45, "HSE06-D3(BJ)": 1.33, "rev-vdW-DF2": 1.2, "RPBE": 0.99, "ωB97M-V": 1.41}, {"member": "Hf", "note": "Its own record lists a doubt. Its first exchange was kept to paired silanols, and so may be at another site than that exchange's own record has. Its path starts with a bond already parted, so its barrier may be only a later part's. It lies at whichever site of one amorphous patch its own search chose, so a difference from another member can be that of their sites.", "r²SCAN+rVV10": 0.89, "HSE06-D3(BJ)": 0.78, "rev-vdW-DF2": 0.68, "RPBE": 0.5, "ωB97M-V": 0.84}, {"member": "Si", "note": "Its first exchange was kept to paired silanols, and so may be at another site than that exchange's own record has. It lies at whichever site of one amorphous patch its own search chose, so a difference from another member can be that of their sites.", "r²SCAN+rVV10": 1.13, "CCSD(T) on a cluster": 1.32, "HSE06-D3(BJ)": 1.23, "rev-vdW-DF2": 1.08, "RPBE": 1.38, "ωB97M-V": 1.26}, {"member": "Sn", "note": "Its first exchange was kept to paired silanols, and so may be at another site than that exchange's own record has. It lies at whichever site of one amorphous patch its own search chose, so a difference from another member can be that of their sites.", "r²SCAN+rVV10": 0.98, "CCSD(T) on a cluster": 1.01, "HSE06-D3(BJ)": 0.89, "rev-vdW-DF2": 0.83, "RPBE": 0.93, "ωB97M-V": 1.04}, {"member": "V", "note": "Its first exchange was kept to paired silanols, and so may be at another site than that exchange's own record has. It lies at whichever site of one amorphous patch its own search chose, so a difference from another member can be that of their sites.", "r²SCAN+rVV10": 0.87, "CCSD(T) on a cluster": 0.94, "HSE06-D3(BJ)": 0.87, "rev-vdW-DF2": 0.8, "RPBE": 0.81, "ωB97M-V on a cluster": 0.97}, {"member": "Zr", "note": "Its own record lists a doubt. Its first exchange was kept to paired silanols, and so may be at another site than that exchange's own record has. Its path starts with a bond already parted, so its barrier may be only a later part's. It lies at whichever site of one amorphous patch its own search chose, so a difference from another member can be that of their sites.", "r²SCAN+rVV10": 0.92, "CCSD(T) on a cluster": 0.8, "HSE06-D3(BJ)": 0.8, "rev-vdW-DF2": 0.7, "RPBE": 0.32, "ωB97M-V": 0.84}], "agreement": {"margin": 0.03, "all methods but CCSD(T) on a cluster and RPBE and ωB97M-V on a cluster": {"on_each_member's_sign": {"agree": 6, "disagree": 0}, "on_each_pair's_order": {"agree": 11, "disagree": 1, "too_close_to_tell": 3}}, "all methods": {"on_each_member's_sign": {"agree": 6, "disagree": 0}, "on_each_pair's_order": {"agree": 10, "disagree": 2, "too_close_to_tell": 3}}, "HSE06-D3(BJ) against r²SCAN+rVV10": {"on_each_member's_sign": {"agree": 6, "disagree": 0}, "on_each_pair's_order": {"agree": 11, "disagree": 1, "too_close_to_tell": 3}, "mean_difference": -0.02, "mean_absolute_difference_as_percent_of_the_mean_size": 8.6, "mean_absolute_difference_in_changes_between_members_as_percent_of_their_mean_size": 70.5}, "rev-vdW-DF2 against r²SCAN+rVV10": {"on_each_member's_sign": {"agree": 6, "disagree": 0}, "on_each_pair's_order": {"agree": 11, "disagree": 1, "too_close_to_tell": 3}, "mean_difference": -0.122, "mean_absolute_difference_as_percent_of_the_mean_size": 12.1, "mean_absolute_difference_in_changes_between_members_as_percent_of_their_mean_size": 58.5}, "ωB97M-V against r²SCAN+rVV10": {"on_each_member's_sign": {"agree": 5, "disagree": 0}, "on_each_pair's_order": {"agree": 9, "disagree": 0, "too_close_to_tell": 1}, "mean_difference": 0.048, "mean_absolute_difference_as_percent_of_the_mean_size": 9.7, "mean_absolute_difference_in_changes_between_members_as_percent_of_their_mean_size": 78.7}, "RPBE against r²SCAN+rVV10": {"on_each_member's_sign": {"agree": 6, "disagree": 0}, "on_each_pair's_order": {"agree": 11, "disagree": 2, "too_close_to_tell": 2}, "mean_difference": -0.182, "mean_absolute_difference_as_percent_of_the_mean_size": 26.4, "mean_absolute_difference_in_changes_between_members_as_percent_of_their_mean_size": 211.2}, "CCSD(T) on a cluster against r²SCAN+rVV10": {"on_each_member's_sign": {"agree": 5, "disagree": 0}, "on_each_pair's_order": {"agree": 9, "disagree": 1}, "mean_difference": 0.078, "mean_absolute_difference_as_percent_of_the_mean_size": 12.3, "mean_absolute_difference_in_changes_between_members_as_percent_of_their_mean_size": 90.3}}}, {"quantity": "the reaction energy, in eV", "methods_and_checks": [{"for": ["Ge", "Si", "Sn", "V", "Zr"], "about": "Plane-wave PAW DFT on slabs in the DFT code, with no zero-point terms. A learned potential proposed the structures, r²SCAN+rVV10 converged them, and any other method is a single point on those. This sort of step missed our check against measurements. Against 4 measured apparent activation energies, of silanes with silica's OH and of water with Al–CH₃, with zero-point terms added, r²SCAN+rVV10 was off by 0.27 eV on average (31% of their mean size), and too low in 2. On the same structures the error was 0.26 eV (30%) in HSE06-D3(BJ), 0.28 eV (33%) in rev-vdW-DF2, 0.48 eV (56%) in RPBE. Of 5 differences over 0.3 eV between those cases, r²SCAN+rVV10 had the right sign in 3, and was off by 0.45 eV (55%) on average. One reference was measured in supercritical CO₂, and one is our slope through two measured rates. No barrier of a metal precursor, or on a nitride, was checked. As a rough test of energies, one molecule's ligand exchanges in r²SCAN+rVV10 released this share of a whole cycle's measured heat, which includes the film's condensation: 72% for Al₂O₃. RPBE has no dispersion term, so can put a state that dispersion binds, as it does a large adsorbed molecule, far too high. The methods' agreement is therefore also counted without it. A value “on a cluster” is a hybrid's on the slab, corrected to the named method on a cluster that is cut from it, and so isn't independent of that hybrid's."}, {"for": ["Hf"], "about": "Plane-wave PAW DFT on slabs in the DFT code, with no zero-point terms. A learned potential proposed the structures, r²SCAN+rVV10 converged them, and any other method is a single point on those. This sort of step missed our check against measurements. Against 4 measured apparent activation energies, of silanes with silica's OH and of water with Al–CH₃, with zero-point terms added, r²SCAN+rVV10 was off by 0.27 eV on average (31% of their mean size), and too low in 2. On the same structures the error was 0.26 eV (30%) in HSE06-D3(BJ), 0.28 eV (33%) in rev-vdW-DF2, 0.48 eV (56%) in RPBE. Of 5 differences over 0.3 eV between those cases, r²SCAN+rVV10 had the right sign in 3, and was off by 0.45 eV (55%) on average. One reference was measured in supercritical CO₂, and one is our slope through two measured rates. No barrier of a metal precursor, or on a nitride, was checked. As a rough test of energies, one molecule's ligand exchanges in r²SCAN+rVV10 released this share of a whole cycle's measured heat, which includes the film's condensation: 72% for Al₂O₃. RPBE has no dispersion term, so can put a state that dispersion binds, as it does a large adsorbed molecule, far too high. The methods' agreement is therefore also counted without it."}], "members": [{"member": "Ge", "note": "Its own record lists a doubt. Its first exchange was kept to paired silanols, and so may be at another site than that exchange's own record has. It lies at whichever site of one amorphous patch its own search chose, so a difference from another member can be that of their sites.", "r²SCAN+rVV10": 0.58, "HSE06-D3(BJ)": 0.62, "rev-vdW-DF2": 0.58, "RPBE": 0.1, "ωB97M-V": 0.57}, {"member": "Hf", "note": "Its own record lists a doubt. Its first exchange was kept to paired silanols, and so may be at another site than that exchange's own record has. Its path starts with a bond already parted, so its barrier may be only a later part's. It lies at whichever site of one amorphous patch its own search chose, so a difference from another member can be that of their sites.", "r²SCAN+rVV10": 0.89, "HSE06-D3(BJ)": 0.78, "rev-vdW-DF2": 0.68, "RPBE": 0.14, "ωB97M-V": 0.84}, {"member": "Si", "note": "Its first exchange was kept to paired silanols, and so may be at another site than that exchange's own record has. It lies at whichever site of one amorphous patch its own search chose, so a difference from another member can be that of their sites.", "r²SCAN+rVV10": 0.36, "CCSD(T) on a cluster": 0.26, "HSE06-D3(BJ)": 0.44, "rev-vdW-DF2": 0.35, "RPBE": 0.17, "ωB97M-V": 0.32}, {"member": "Sn", "note": "Its first exchange was kept to paired silanols, and so may be at another site than that exchange's own record has. It lies at whichever site of one amorphous patch its own search chose, so a difference from another member can be that of their sites.", "r²SCAN+rVV10": 0.98, "CCSD(T) on a cluster": 0.82, "HSE06-D3(BJ)": 0.88, "rev-vdW-DF2": 0.82, "RPBE": 0.55, "ωB97M-V": 0.93}, {"member": "V", "note": "Its first exchange was kept to paired silanols, and so may be at another site than that exchange's own record has. It lies at whichever site of one amorphous patch its own search chose, so a difference from another member can be that of their sites.", "r²SCAN+rVV10": 0.77, "CCSD(T) on a cluster": 0.66, "HSE06-D3(BJ)": 0.68, "rev-vdW-DF2": 0.62, "RPBE": 0.16, "ωB97M-V on a cluster": 0.67}, {"member": "Zr", "note": "Its own record lists a doubt. Its first exchange was kept to paired silanols, and so may be at another site than that exchange's own record has. Its path starts with a bond already parted, so its barrier may be only a later part's. It lies at whichever site of one amorphous patch its own search chose, so a difference from another member can be that of their sites.", "r²SCAN+rVV10": 0.92, "CCSD(T) on a cluster": 0.8, "HSE06-D3(BJ)": 0.8, "rev-vdW-DF2": 0.7, "RPBE": 0.13, "ωB97M-V": 0.84}], "agreement": {"margin": 0.03, "all methods but RPBE and CCSD(T) on a cluster and ωB97M-V on a cluster": {"on_each_member's_sign": {"agree": 6, "disagree": 0}, "on_each_pair's_order": {"agree": 14, "disagree": 0, "too_close_to_tell": 1}}, "all methods": {"on_each_member's_sign": {"agree": 6, "disagree": 0}, "on_each_pair's_order": {"agree": 6, "disagree": 2, "too_close_to_tell": 7}}, "HSE06-D3(BJ) against r²SCAN+rVV10": {"on_each_member's_sign": {"agree": 6, "disagree": 0}, "on_each_pair's_order": {"agree": 14, "disagree": 0, "too_close_to_tell": 1}, "mean_difference": -0.05, "mean_absolute_difference_as_percent_of_the_mean_size": 12.0, "mean_absolute_difference_in_changes_between_members_as_percent_of_their_mean_size": 34.4}, "rev-vdW-DF2 against r²SCAN+rVV10": {"on_each_member's_sign": {"agree": 6, "disagree": 0}, "on_each_pair's_order": {"agree": 14, "disagree": 0, "too_close_to_tell": 1}, "mean_difference": -0.125, "mean_absolute_difference_as_percent_of_the_mean_size": 16.7, "mean_absolute_difference_in_changes_between_members_as_percent_of_their_mean_size": 40.3}, "ωB97M-V against r²SCAN+rVV10": {"on_each_member's_sign": {"agree": 5, "disagree": 0}, "on_each_pair's_order": {"agree": 9, "disagree": 0, "too_close_to_tell": 1}, "mean_difference": -0.046, "mean_absolute_difference_as_percent_of_the_mean_size": 6.2, "mean_absolute_difference_in_changes_between_members_as_percent_of_their_mean_size": 9.5}, "RPBE against r²SCAN+rVV10": {"on_each_member's_sign": {"agree": 6, "disagree": 0}, "on_each_pair's_order": {"agree": 7, "disagree": 2, "too_close_to_tell": 6}, "mean_difference": -0.542, "mean_absolute_difference_as_percent_of_the_mean_size": 72.2, "mean_absolute_difference_in_changes_between_members_as_percent_of_their_mean_size": 96.5}, "CCSD(T) on a cluster against r²SCAN+rVV10": {"on_each_member's_sign": {"agree": 4, "disagree": 0}, "on_each_pair's_order": {"agree": 5, "disagree": 0, "too_close_to_tell": 1}, "mean_difference": -0.122, "mean_absolute_difference_as_percent_of_the_mean_size": 16.2, "mean_absolute_difference_in_changes_between_members_as_percent_of_their_mean_size": 9.5}}}]}